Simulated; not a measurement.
{"title": "A matched pair for the selective deposition of Ru: Ru(tmm)(CO)₃, with BuSH as the inhibitor, on Ru(0001) and on dried SiO₂", "precursor": "Ru(tmm)(CO)₃ [tricarbonyl(trimethylenemethane)ruthenium]", "inhibitor": "BuSH [butanethiol]", "co-reactant": "H₂ [hydrogen]", "series": ["Selective deposition: Ru(tmm)(CO)₃ [tricarbonyl(trimethylenemethane)ruthenium], after BuSH [butanethiol], on two surfaces. The first is bare Ru(0001), and the second is each member in turn"], "method": "Plane-wave PAW DFT, on periodic slabs. Learned potentials quenched any glass and proposed the poses and paths, and r²SCAN+rVV10 refined the lowest, so it gives the structures, bond lengths and charges. The other functionals' energies are single points on those structures, with hybrids only where the slab has a gap. A lower pose or path may exist, and only a few sorts of first reaction were searched. On a layer those were up to three sorts at what is left of the surface, and one attack on the inhibitor.", "known_errors": "Such calculations failed our test of whether they predict a measured selectivity. A kinetic rule, which we fixed beforehand, turned their energies into a call of growth on one surface, on the other, or with no selectivity. It was right for 22 of 50 published cases (44%), where always saying “no selectivity” is right for 25. Of the 25 selective cases it got 6 and had 3 backwards, and it called 9 of the other 25 selective. Where all the functionals agreed it was right for 19 of 38. On 24 further cases it got 11, as does that same guess. This tests the slabs, the energies and that rule together, and says nothing of any one energy's accuracy. The simpler comparisons of rates that are given here weren't tested themselves, and neither they nor the methods' agreement should be read as a forecast of whether or where a film grows. Each surface is one small, ideal patch, which is taken to stay as it is. A rate is that of the most reactive site that was found, however scarce, so a face with few such sites can seem as reactive as one with many. Steps, grain boundaries, dirt, later reactions, the precursor's decomposition in the gas and the growth of nuclei are left out, so a ratio of first steps' rates isn't a film's selectivity. This method's transition states missed our check against measurements: r²SCAN+rVV10 put 18 of 19, mostly of small molecules on silicon and metals, lower against the gas than experiments do, and was off by 0.38 eV on average (76% of their mean size, or 3.7 decades in a rate at 250 °C), and rev-vdW-DF2 by 0.30 eV (59%). A second check judged r²SCAN+rVV10's mean errors by pass marks that we fixed beforehand. Its measurements are mostly of small molecules, and its desorptions mostly of weakly bound ones, near 200 K. The 55 free-energy barriers to desorption from metals were 22% off, mostly too high, which passes, but is no better than guessing one value for all (rev-vdW-DF2 was 30% off, mostly too low, and misses). Without Au and Ag r²SCAN+rVV10's error is 32%, which would miss. The 31 on bare oxides and graphite were 18% off, which passes (rev-vdW-DF2 was 29% off, and misses). The 20 prefactors of desorption were 1.5 decades off, mostly too high, which only just passes, but is no better than guessing one value for all. The 16 free-energy barriers to a first reaction on metals were 26% off, mostly too low, which misses (rev-vdW-DF2 was 26% off, mostly too low, and misses). The 14 free-energy barriers to a layer's decomposition on metals were 51% off, mostly too high, which misses, and is no better than guessing one value for all (rev-vdW-DF2 was 50% off, and misses). The worst was four times too high, in a perfect layer that left its fragments no free site, and 3 more layers gave no value. The 10 chances that a precursor reacts at a collision were 4.2 decades off, too high in 8, which misses, and is no better than guessing one value for all (rev-vdW-DF2 was 4.0 decades off, too high in 8, and misses). About half of those references are our estimates from the dose that saturates a face, whereas the calculation is for its best site. The 12 chances that H₂ or CH₄ reacts at a collision with a metal were 1.6 decades off, too high in 12, which passes (rev-vdW-DF2 was 1.0 decades off, too high in 10, and passes). The 43 full layers' densities were 27% off, which misses. On metals the outcome was right for 42 of 43 molecules that react on heating, and 18 of 27 that leave whole, which misses. Another 5 of its slowest cases hadn't ended. No rate was checked for a precursor of Mo, Ru or Hf, on a native oxide, or for any precursor on a layer. The dried SiO₂ slab isn't in its lowest form. The values here count from the slab as it was prepared, unless they say otherwise. ", "definitions": "Energies are electronic ones, in eV, with no zero-point term. A binding energy, a top and a reaction energy count from the surface and the molecule apart, and are negative where they lie lower. A reaction's top is its highest saddle, or what stands in for one, and its products may lie higher still. Its barrier is that top above the whole molecule's bound state, as it's given. No barrier was searched between that state and the gas or a path's start, so the desorption barrier is taken as the binding's size. A reaction's values are those of the site where its path was followed, and its product may lie lower at another. A table of the fastest reaction's rates takes each method's own fastest at each temperature. But on a layer each reaction's way in from the gas was followed too, and gives the top where it's the harder step. A layer's loss counts from the intact layer, with any co-reactant apart. It's that of one of the better-held molecules, so a weaker one may go sooner, and the last ones later. A method that has no value for it is given r²SCAN+rVV10's in the fates. Those and the uptakes are a freshly dosed layer's, before any co-reactant. A star marks what is bound to the surface, and ·H a molecule or ligand that has taken up a hydrogen.", "rates": {"about": "Rates are by transition-state theory, from each named method's energies on r²SCAN+rVV10's structures, with a value for each temperature. The spread is the range of the methods' logarithms. rev-vdW-DF2 and optB88-vdW are close kin, so their agreement shows little. Gases are ideal, with their translation, rigid rotation, symmetry number and spin. Calculated vibrations are r²SCAN+rVV10's harmonic ones, of the whole molecule and of the surface's light atoms that it engages. A small imaginary one counts as real, and any under 50 cm⁻¹ is raised to that. Estimated vibrations come from a rule of ours, which turns a gas's rigid motions into soft vibrations and is fitted to calculated ones, so their prefactors are only typical ones. On 919 calculated states, most of them outside that fit, it misses the free energy's thermal part by 12% on average (about 13-fold in a rate at 280 °C), and by far more with bulky ligands, so it's shifted to match a like calculated state where there is one. For a bulky precursor that is bonded or reacting on an insulator's layer, that shift instead comes from fits of ours to how tightly its structure is held, made on about 4,000 calculated states. With each face left out in turn, they miss those states' thermal part by 5% on average (about threefold in a rate at 250 °C). They're less sure in the most crowded states, and at a top that is no saddle. On a conductor's layer the same fits are used, and are less sure, since they were made on insulators. They're corrected there by half of their mean miss on the clean face, for that precursor or else for others. Every site is taken to cover 0.2 nm², to match the calculated one, to ignore its neighbours and to trap each molecule that strikes it while it's empty. Desorption follows from that by detailed balance. “At once” marks a constant over kT/h, about 10¹³ s⁻¹, where this theory fails and no spread is given. A reaction's rate is how fast an unreacted site is converted for good, if that were its only reaction. A product can fall back until its by-product leaves, or until a further step uses it up, which is assumed to take a second. Only the time that a site spends unreacted is counted, so a rate can exceed that step's. A layer's group that leaves as a molecule counts as lost only once it's in the gas. An H atom that splits off an arriving molecule on a metal is assumed not to return. The rate includes the wait for a molecule, so it can't exceed the collisions, and methods that all reach that limit may still differ on the barrier. Tunnelling, other conformers and a weakly bound molecule's free gliding are left out, so the spread isn't the whole error. These are single steps on an ideal face, and not rates of growth.", "celsius": [150, 250, 350], "pressures_Pa": {"precursor": 10, "inhibitor": 100, "co-reactant": 100}}, "surfaces": {"Ru(0001)": {"is": "bare Ru(0001)", "work_function_eV": {"r²SCAN+rVV10": 5.15}}, "dried SiO₂": {"is": "dried amorphous SiO₂, with strained, exposed Si and 1.4 free OH per nm²", "note": "This is one patch of 1.5 nm² of one glass, whose sites differ from each other and from other patches'. It has strained small rings, and hollows about 5 Å deep. Its two silanols are a vicinal pair, with no hydrogen bond. One top Si is strongly flattened, and may be unusually reactive.", "slab's_band_edges_from_the_vacuum_eV": {"r²SCAN+rVV10": {"highest_filled": -8.0, "lowest_empty": -2.2}, "HSE06-D3(BJ)": {"highest_filled": -8.93, "lowest_empty": -2.02}}}}, "precursor_on_the_clean_surfaces": {"Ru(0001)": {"cell": "1.01 nm², 64 atoms before the gas, 3×3 k-points and 540 eV", "doubts": ["Some of these results are doubtful; see the notes after them."], "whole_molecule": {"held_by": "10 bonds between its C and the face's Ru, 3 bonds between its Ru and the face's Ru and 1 bond between its O and the face's Ru", "shortest_distances_Å": {"its C to the face's Ru": 2.0, "its Ru to the face's Ru": 2.66, "its O to the face's Ru": 2.19}, "its_most_stretched_bond": "Ru–C, by 61%", "bader_charge_of_the_bound_molecule_e": -1.39, "binding_energy_eV": {"r²SCAN+rVV10": -4.17, "rev-vdW-DF2": -3.54, "optB88-vdW": -3.2, "spread": "0.97 eV (23%)"}, "vibrations": "calculated", "desorption": {"log10_prefactor_per_second_at_250_C": 18.9, "log10_rate_constant_per_second": {"r²SCAN+rVV10": [-32.3, -22.5, -15.8], "rev-vdW-DF2": [-24.7, -16.3, -10.7], "optB88-vdW": [-20.7, -13.1, -8.0], "spread": [11.6, 9.4, 7.8]}}}, "fastest_reaction_by_r²SCAN+rVV10_at_250_C": {"equation": "Ru(tmm)(CO)₃ → C₇H₅O₃Ru* + H*, by C–H scission", "doubts": ["Its top is the highest structure on the lowest way through all that DFT's search calculated, and may be no true saddle.", "Some of these results are doubtful; see the notes after them."], "sort": "scission of one of its C–H bonds", "lengths_at_its_top_Å": {"C–H, parting": 1.57}, "bader_charge_of_the_gas's_atoms_at_its_end_e": -1.74, "reaction_energy_eV": {"r²SCAN+rVV10": -4.55, "rev-vdW-DF2": -3.88, "optB88-vdW": -3.49, "spread": "1.06 eV (23%)"}, "vibrations": "calculated", "log10_prefactor_per_second_at_250_C": 13.1, "notes_on_the_results": {"doubts": ["An approximate top stands in for its transition state, so its rate is rough."]}}, "other_reactions": [{"equation": "Ru(tmm)(CO)₃ → Ru(tmm)(CO)₂* + CO*", "doubts": ["Some of these results are doubtful; see the notes after them."], "r²SCAN+rVV10": {"reaction_energy_eV": -4.26}, "notes_on_the_results": {"doubts": ["At 250 °C its product mostly falls back.", "Its top has no imaginary vibration among the atoms that were moved, so it's very flat, or needs more of the face to move.", "Its reaction energy is that of a lower form of the product, to which no way was calculated."]}}], "notes_on_the_results": {"doubts": ["The bound molecule has a bond far longer than in the gas (Ru–C, by 61%), so it's only loosely called whole. Its binding, and the barriers that count from it, are those of a molecule that has already opened or partly come apart."]}}, "dried SiO₂": {"cell": "1.45 nm², 95 atoms before the gas, 1×1 k-points and 540 eV", "whole_molecule": {"held_by": "no bond or hydrogen bond, going by distances", "shortest_distances_Å": {"its O to the face's H": 2.33}, "bader_charge_of_the_bound_molecule_e": -0.01, "binding_energy_eV": {"r²SCAN+rVV10": -0.71, "rev-vdW-DF2": -0.55, "optB88-vdW": -0.89, "HSE06-D3(BJ)": -0.77, "ωB97M-V": -0.75, "spread": "0.34 eV (48%)"}, "vibrations": "calculated", "desorption": {"log10_prefactor_per_second_at_250_C": 17.6, "log10_rate_constant_per_second": {"r²SCAN+rVV10": [10.5, 11.9, 12.8], "rev-vdW-DF2": [12.4, "at once", "at once"], "optB88-vdW": [8.4, 10.2, 11.4], "HSE06-D3(BJ)": [9.8, 11.3, 12.3], "ωB97M-V": [10.1, 11.5, 12.5], "spread": [4.0, null, null]}}}, "fastest_reaction_by_r²SCAN+rVV10_at_250_C": {"equation": "O–H* + Ru(tmm)(CO)₃ → O–Ru(CO)₃(tmm·H)*", "doubts": ["Some of these results are doubtful; see the notes after them."], "sort": "addition of the face's O–H to its tmm ligand and its Ru", "lengths_at_its_top_Å": {"O–H, parting": 0.99, "H–C, forming": 1.91, "Ru–O, forming": 2.76}, "bader_charge_of_the_gas's_atoms_at_its_end_e": 0.7, "reaction_energy_eV": {"r²SCAN+rVV10": -1.03, "rev-vdW-DF2": -0.9, "optB88-vdW": -1.23, "HSE06-D3(BJ)": -1.05, "ωB97M-V": -1.12, "spread": "0.33 eV (32%)"}, "vibrations": "calculated", "log10_prefactor_per_second_at_250_C": 12.7, "notes_on_the_results": {"doubts": ["By r²SCAN+rVV10 at 250 °C its product mostly falls back, so its rate rests on the assumed further step, and would be higher if that is quicker.", "One of its bonds parts where no saddle was located, so its saddle is that of another stage.", "Its saddle is very loose, or another motion's.", "A path with a saddle 0.62 eV lower was passed over, for its poorer product or its other stages.", "Its reaction energy is that of a lower form of the product, to which no way was calculated."]}}, "other_reactions": [{"equation": "Ru(tmm)(CO)₃ → Ru(tmm)(CO)₂* + CO", "r²SCAN+rVV10": {"reaction_energy_with_the_by_product_in_the_gas_eV": 0.91}, "notes_on_the_results": {"doubts": ["A path with a saddle 0.17 eV lower was passed over, for its poorer product or its other stages."]}}]}}, "inhibitor_on_the_clean_surfaces": {"Ru(0001)": {"cell": "1.01 nm², 64 atoms before the gas, 3×3 k-points and 510 eV", "whole_molecule": {"held_by": "2 bonds between its S and the face's Ru", "shortest_distances_Å": {"its S to the face's Ru": 2.3}, "bader_charge_of_the_bound_molecule_e": -0.01, "binding_energy_eV": {"r²SCAN+rVV10": -2.08, "rev-vdW-DF2": -1.77, "optB88-vdW": -1.71, "spread": "0.37 eV (18%)"}, "vibrations": "calculated", "desorption": {"log10_prefactor_per_second_at_250_C": 18.3, "log10_rate_constant_per_second": {"r²SCAN+rVV10": [-5.8, -1.2, 1.9], "rev-vdW-DF2": [-2.1, 1.8, 4.5], "optB88-vdW": [-1.4, 2.4, 4.9], "spread": [4.4, 3.6, 3.0]}}}, "fastest_reaction_by_r²SCAN+rVV10_at_250_C": {"equation": "BuSH → SBu* + H*, by S–H scission", "sort": "scission of its S–H bond", "lengths_at_its_top_Å": {"S–H, parting": 1.4}, "bader_charge_of_the_gas's_atoms_at_its_end_e": -0.54, "vibrations": "calculated", "log10_prefactor_per_second_at_250_C": 12.3}, "other_reactions": [{"equation": "BuSH → C₄H₉S* + H*, by C–H scission", "doubts": ["Some of these results are doubtful; see the notes after them."], "notes_on_the_results": {"doubts": ["Its reaction energy is that of a lower form of the product, to which no way was calculated."]}}]}, "dried SiO₂": {"cell": "1.45 nm², 95 atoms before the gas, 1×1 k-points and 540 eV", "whole_molecule": {"held_by": "1 bond between its S and the face's Si", "shortest_distances_Å": {"its S to the face's Si": 2.32}, "bader_charge_of_the_bound_molecule_e": 0.1, "binding_energy_eV": {"rev-vdW-DF2": -1.13, "optB88-vdW": -1.35, "HSE06-D3(BJ)": -1.27, "ωB97M-V": -1.17}, "vibrations": "calculated", "desorption": {"log10_prefactor_per_second_at_250_C": 18.2, "log10_rate_constant_per_second": {"rev-vdW-DF2": [6.2, 8.5, 10.1], "optB88-vdW": [3.6, 6.4, 8.3], "HSE06-D3(BJ)": [4.5, 7.2, 8.9], "ωB97M-V": [5.7, 8.1, 9.7]}}}, "fastest_reaction_by_r²SCAN+rVV10_at_250_C": {"equation": "BuSH → SBu* + H*, by S–H scission, opening one of the face's Si–O bonds", "doubts": ["Some of these results are doubtful; see the notes after them."], "sort": "scission of its S–H bond", "lengths_at_its_top_Å": {"S–H, parting": 1.49, "O–Si, parting": 2.02, "H–O, forming": 1.43, "S–Si, forming": 2.24}, "bader_charge_of_the_gas's_atoms_at_its_end_e": -0.05, "vibrations": "calculated", "log10_prefactor_per_second_at_250_C": 12.9, "notes_on_the_results": {"doubts": ["By r²SCAN+rVV10 at 250 °C its product mostly falls back, so its rate rests on the assumed further step, and would be higher if that is quicker."]}}}}, "inhibitor_layers": {"Ru(0001)": {"form": "a layer of C₄H₉S from BuSH, held by S–Ru bonds (BuSH → C₄H₉S* + ½ H₂)", "molecules_in_the_cell": 9, "molecules_per_nm2": 5.7, "height_Å": 7.7, "bonds_to_the_face": {"S–Ru": {"for_each_molecule": 2.8, "mean_Å": 2.37}}, "share_of_the_face_hidden_from_above": 0.99, "widest_opening_from_above_Å": 0.2, "widest_opening_with_one_missing_Å": 2.3, "energy_of_adding_the_first_eV": {"r²SCAN+rVV10": -2.93, "rev-vdW-DF2": -2.64, "optB88-vdW": -2.6, "spread": "0.33 eV (11%)"}, "loss_by_heat": {"equation": "C₄H₉S* → C₄H₉* + S*", "doubts": ["Some of these results are doubtful; see the notes after them."], "reaction_energy_eV": {"r²SCAN+rVV10": 0.16, "rev-vdW-DF2": 0.11, "optB88-vdW": 0.09, "spread": "0.07 eV (44%)"}, "vibrations": "calculated and estimated", "log10_rate_of_crossing_its_top_per_molecule_per_second": {"r²SCAN+rVV10": [4.7, 6.3, 7.4], "rev-vdW-DF2": [5.4, 6.8, 7.8], "optB88-vdW": [5.0, 6.5, 7.6], "spread": [0.7, 0.5, 0.4]}, "notes_on_the_results": {"doubts": ["By r²SCAN+rVV10 at 250 °C its product mostly falls back, so its rate of crossing is an upper limit on its decomposing by this path.", "In C₄H₉S* → C₄H₉* + S* nothing was followed to the gas. Its products were reached by no joined path, and may still lie far above their lowest places. So the molecule may decompose nearly as fast as it crosses that top.", "Its reaction energy is that of a lower form of the product, to which no way was calculated.", "The layer is crowded, in that its weakest molecule gains 1.0 eV less than a lone one in r²SCAN+rVV10. Any one molecule's loss can relieve that, so a fast loss may only thin the layer.", "Some states of C₄H₉S* → C₄H₈ + SH* were found at another of the layer's molecules than its first path, so the atoms that are listed for those may be a bystander's."]}}, "loss_by_H₂": {"equation": "C₄H₉S* + H₂ → BuSH + H*", "doubts": ["Some of these results are doubtful; see the notes after them."], "note": "In r²SCAN+rVV10 its top is crossed far faster than this, and the rate is set by the escape of what leaves.", "reaction_energy_with_the_by_product_adsorbed_eV": {"r²SCAN+rVV10": 0.46, "rev-vdW-DF2": 0.58, "optB88-vdW": 0.65, "spread": "0.19 eV (41%)"}, "reaction_energy_with_the_by_product_in_the_gas_eV": {"r²SCAN+rVV10": 1.57, "rev-vdW-DF2": 1.49, "optB88-vdW": 1.74, "spread": "0.25 eV (16%)"}, "vibrations": "calculated", "log10_rate_per_molecule_per_second": {"r²SCAN+rVV10": [-9.5, -5.2, -2.9], "rev-vdW-DF2": [-7.8, -4.5, -2.4], "optB88-vdW": [-10.8, -6.9, -4.3], "spread": [3.0, 2.4, 1.9]}, "notes_on_the_results": {"doubts": ["Another proposed path, which might be lower, came to nothing in DFT.", "A stretch of its way has no located saddle, and a higher one may lie there.", "Its saddle is very loose, or another motion's.", "This is of H₂'s binding. No bound state of the whole molecule was found.", "The layer is crowded, in that its weakest molecule gains 1.0 eV less than a lone one in r²SCAN+rVV10. Any one molecule's loss can relieve that, so a fast loss may only thin the layer."]}}}, "dried SiO₂": {"form": "a layer of C₄H₉S and H from BuSH, held by S–Si bonds, in which each molecule has opened one of the face's own bonds (BuSH → C₄H₉S* + H*)", "doubts": ["Some of these results are doubtful; see the notes after them."], "molecules_in_the_cell": 1, "molecules_per_nm2": 0.7, "height_Å": 1.2, "bonds_to_the_face": {"S–Si": {"for_each_molecule": 1.0, "mean_Å": 2.1}}, "share_of_the_face_hidden_from_above": 0.27, "widest_opening_from_above_Å": 7.6, "face's_protons_left_in_the_cell": {"O–H": 3}, "energy_of_adding_the_first_eV": {"r²SCAN+rVV10": -2.75, "rev-vdW-DF2": -2.45, "optB88-vdW": -2.73, "HSE06-D3(BJ)": -2.92, "ωB97M-V": -2.7, "spread": "0.47 eV (17%)"}, "loss_by_heat": {"equation": "C₄H₉S* → C₄H₈ + SH*", "reaction_energy_with_the_by_product_in_the_gas_eV": {"r²SCAN+rVV10": 1.37, "rev-vdW-DF2": 1.23, "optB88-vdW": 1.39, "HSE06-D3(BJ)": 1.45, "ωB97M-V": 1.35, "spread": "0.22 eV (16%)"}, "vibrations": "calculated", "log10_rate_per_molecule_per_second": {"r²SCAN+rVV10": [-13.6, -8.2, -4.6], "rev-vdW-DF2": [-11.7, -6.7, -3.3], "optB88-vdW": [-11.8, -6.8, -3.4], "HSE06-D3(BJ)": [-14.4, -8.9, -5.1], "ωB97M-V": [-15.1, -9.5, -5.7], "spread": [3.4, 2.8, 2.4]}}, "notes_on_the_results": {"doubts": ["The layer that we call full hides 27% of the face, not counting the face's own groups, and has an opening 7.6 Å wide. One more molecule can be added, and only our criterion on its energy stops the layer there.", "Its first molecule's energy is -2.75 eV in r²SCAN+rVV10, where the separate calculation of its reactions on the clean face gave -2.00, at another site or in another pose or cell."]}}}, "precursor_on_a_full_layer": {"Ru(0001)": {"note": "These take the layer as given, though r²SCAN+rVV10 doesn't show it to stay at 150 or 250 or 350 °C.", "whole_molecule": {"held_by": "no bond or hydrogen bond, going by distances", "shortest_distances_Å": {"its C to an inhibitor's H": 2.79}, "height_of_its_Ru_above_the_undisturbed_layer's_highest_heavy_atom_Å": 3.1, "bader_charge_of_the_bound_molecule_e": -0.01, "binding_energy_eV": {"r²SCAN+rVV10": -0.4, "rev-vdW-DF2": -0.31, "optB88-vdW": -0.5, "spread": "0.19 eV (48%)"}, "vibrations": "estimated", "desorption": {"log10_rate_constant_per_second": {"r²SCAN+rVV10": ["at once", "at once", "at once"], "rev-vdW-DF2": ["at once", "at once", "at once"], "optB88-vdW": [12.9, "at once", "at once"]}}}}, "dried SiO₂": {"note": "These take the layer as given, though r²SCAN+rVV10 doesn't show it to stay at 250 or 350 °C.", "cell": "1.45 nm², with 110 atoms in the slab and its layer, 1×1 k-points and a cutoff of 540 eV", "whole_molecule": {"held_by": "hydrogen bonding of its O to an inhibitor's H", "shortest_distances_Å": {"its O to an inhibitor's H": 2.18}, "height_of_its_Ru_above_the_undisturbed_layer's_highest_heavy_atom_Å": 1.4, "bader_charge_of_the_bound_molecule_e": -0.01, "binding_energy_eV": {"r²SCAN+rVV10": -0.76, "rev-vdW-DF2": -0.57, "optB88-vdW": -0.86, "HSE06-D3(BJ)": -0.73, "ωB97M-V": -0.79, "spread": "0.29 eV (38%)"}, "vibrations": "estimated", "desorption": {"log10_prefactor_per_second_at_250_C": 17.6, "log10_rate_constant_per_second": {"r²SCAN+rVV10": [9.8, 11.3, 12.3], "rev-vdW-DF2": [12.1, "at once", "at once"], "optB88-vdW": [8.7, 10.4, 11.5], "HSE06-D3(BJ)": [10.2, 11.6, 12.6], "ωB97M-V": [9.5, 11.0, 12.1], "spread": [3.4, null, null]}}}, "other_reactions": [{"equation": "Ru(tmm)(CO)₃ → Ru(tmm)(CO)₂* + CO", "doubts": ["Some of these results are doubtful; see the notes after them."], "r²SCAN+rVV10": {"reaction_energy_with_the_by_product_in_the_gas_eV": 1.06}, "notes_on_the_results": {"doubts": ["Its saddle wasn't followed down to the reactants and the products."]}}, {"equation": "[C₄H₉S]* + Ru(tmm)(CO)₃ → [C₄H₉S]Ru(tmm)(CO)₂* + CO, where the inhibitor's group is in square brackets", "doubts": ["Some of these results are doubtful; see the notes after them."], "r²SCAN+rVV10": {"reaction_energy_with_the_by_product_in_the_gas_eV": 0.46}, "notes_on_the_results": {"doubts": ["Its saddle wasn't followed down to the reactants and the products."]}}]}}, "precursor_on_a_layer_with_one_molecule_missing": {"Ru(0001)": {"note": "These take the layer as given, though r²SCAN+rVV10 doesn't show it to stay at 150 or 250 or 350 °C.", "not_searched": ["The products of scission of its Ru–CO bond didn't keep their bonds as DFT relaxed them."], "whole_molecule": {"held_by": "no bond or hydrogen bond, going by distances", "shortest_distances_Å": {"its H to an inhibitor's H": 2.17}, "height_of_its_Ru_above_the_undisturbed_layer's_highest_heavy_atom_Å": 2.1, "bader_charge_of_the_bound_molecule_e": -0.01, "binding_energy_eV": {"r²SCAN+rVV10": -0.52, "rev-vdW-DF2": -0.46, "optB88-vdW": -0.69, "spread": "0.23 eV (44%)"}, "vibrations": "estimated", "desorption": {"log10_rate_constant_per_second": {"r²SCAN+rVV10": [12.7, "at once", "at once"], "rev-vdW-DF2": ["at once", "at once", "at once"], "optB88-vdW": [10.6, 12.0, 12.8]}}}, "fastest_reaction_by_r²SCAN+rVV10_at_250_C": {"equation": "Ru(tmm)(CO)₃ → C₇H₅O₃Ru* + H*, by C–H scission", "doubts": ["Some of these results are doubtful; see the notes after them."], "sort": "scission of one of its C–H bonds", "lengths_at_its_top_Å": {"C–H, parting": 1.51}, "reaction_energy_eV": {"r²SCAN+rVV10": -0.26, "rev-vdW-DF2": 0.15, "optB88-vdW": -0.02, "spread": "0.41 eV (158%)"}, "vibrations": "estimated", "log10_prefactor_per_second_at_250_C": 11.2, "notes_on_the_results": {"doubts": ["By r²SCAN+rVV10 at 250 °C its H could return within a second, so its rate holds only if that H is carried off.", "Its saddle wasn't followed down to the reactants and the products."]}}, "other_reactions": [{"doubts": ["Some of these results are doubtful; see the notes after them."], "r²SCAN+rVV10": {"reaction_energy_with_the_by_product_in_the_gas_eV": 0.19}, "notes_on_the_results": {"doubts": ["Its top is a constrained structure, and no saddle.", "Its top is a structure with its bonds held at the far end of the learned potential's path, which was still rising there.", "The path was still rising at its top, so the true one may be higher, unless that rise was only the springs' strain.", "In the learned potential its products didn't keep the equation's bonds while they lay together on the surface, so only their energy apart is given.", "Other bonds changed too, or an inhibitor was pushed up, and the energies include that."]}}]}, "dried SiO₂": "The cell holds one molecule, so this is the clean surface."}, "comparison": {"about": "These are calculated steps on ideal slabs, and no forecast of whether or where a film grows, even where the methods agree. A rule that we built on such steps called 22 of 50 published cases of selective deposition rightly (44%), where always saying “no selectivity” gets 25. What follows comes from the same states as the rates above. The precursor's uptake is how often an empty site gains it for at least a second. Where the bound molecule stays that long, every collision is assumed to count, less any that a calculated saddle before that state turns back. Otherwise it's the collisions times the chance of its likeliest reaction that leaves its central atom there. It has a range where a product can fall back or carry that atom off, or where the whole molecule, if it ignored its neighbours, would fill most sites but leaves within a second, as the further step that uses that state up takes a second or no time. Where r²SCAN+rVV10 has a by-product leave within that second, its calculated exit is the further step, and gives no range. By our own criterion the inhibitor stays where a lone molecule takes the layer's form within 100 s at 100 Pa, and then can't return to the gas within a second. A form that loses an H to a metal, or an acidic one to a bare metallic nitride's N or a metal's adsorbed O (whose hop to the metal is assumed), stays instead unless it's over 0.2 eV uphill in free energy, with that H adsorbed or gone as H₂ at 0.1 Pa, and always where we lack the H's energy. The layer is then taken to be complete, unless heat removes one of its molecules, or takes one over the top of a scission on a metal (other than a β hydrogen's), within a second, which may only thin it, and the precursor then has no rate. Nor has it where a form that wouldn't last crosses such a top, or loses one of two fragments other than H, sooner than it returns to the gas. Otherwise, where no form stays the surface is taken to be clean, though a few molecules may still break there, and where only another form does, whose layer wasn't calculated, the precursor has no rate. A layer is full by our own cut-off on what a further molecule gains, and a missing molecule's site is as it was before the inhibitor came. Further bonds, cross-links and reactions of a molecule's leftover ligands are left out, and only a few sorts of loss were searched. A form that has given off a by-product is assumed not to return, though on a hydroxylated oxide it might, by taking a neighbouring OH's proton.", "the_inhibitor's_fate": {"Ru(0001)": {"r²SCAN+rVV10": ["thins or decomposes", "thins or decomposes", "thins or decomposes"], "rev-vdW-DF2": ["thins or decomposes", "thins or decomposes", "thins or decomposes"], "optB88-vdW": ["thins or decomposes", "thins or decomposes", "thins or decomposes"]}, "dried SiO₂": {"r²SCAN+rVV10": ["stays", "has no known fate (its layer's energies and a lone molecule's disagree)", "has no known fate (its layer's energies and a lone molecule's disagree)"], "rev-vdW-DF2": ["stays", "has no known fate (its layer's energies and a lone molecule's disagree)", "has no known fate (its layer's energies and a lone molecule's disagree)"], "optB88-vdW": ["stays", "stays", "has no known fate (its layer's energies and a lone molecule's disagree)"], "HSE06-D3(BJ)": ["stays", "stays", "has no known fate (its layer's energies and a lone molecule's disagree)"], "ωB97M-V": ["stays", "has no known fate (its layer's energies and a lone molecule's disagree)", "has no known fate (its layer's energies and a lone molecule's disagree)"]}}, "log10_of_the_precursor's_uptake_on_Ru(0001)_over_that_on_dried SiO₂": {"without the inhibitor": {"r²SCAN+rVV10": [8.3, "7.6 to 9.1", "7.2 to 10.4"], "rev-vdW-DF2": [9.1, "8.2 to 10.2", "7.7 to 11.4"], "optB88-vdW": [5.2, "5.1 to 7.1", "5.0 to 8.8"], "spread": [3.9, 3.1, 2.7]}}, "at_250_C": {"the inhibitor": "By r²SCAN+rVV10, on Ru(0001) the inhibitor thins or decomposes, and on dried SiO₂ it has no known fate (its layer's energies and a lone molecule's disagree). On Ru(0001) heat breaks up a better-held molecule of the layer in very roughly 10^-6 s (C₄H₉S* → C₄H₉* + S*, +0.2 eV), though its fragments may rejoin. What that leaves can differ from the calculated gap. By optB88-vdW and HSE06-D3(BJ), on dried SiO₂ it stays.", "without the inhibitor": "By r²SCAN+rVV10, on Ru(0001) the precursor binds by 4.2 eV and stays, and is assumed to be taken up at every collision, which is an upper limit, as any barrier on its way in is left out. On Ru(0001) its bound state already has a bond far longer than in the gas, and so is partly reacted. On dried SiO₂ the precursor is taken up by reacting (O–H* + Ru(tmm)(CO)₃ → O–Ru(CO)₃(tmm·H)*), at about 10^-5 s⁻¹, or at about 10^-3 s⁻¹ if that product, which can fall back, is used up at once. On dried SiO₂ part of that reaction's way has no calculated top, so the rate may be too high. On dried SiO₂ that reaction may have an easier way than the one that is given, so the rate may be too low. Its calculated uptake is at least tenfold faster on Ru(0001) by all 3 methods."}}, "run_times": {"about": "Measured hours of all the calculations that this pair draws on, most of which other records share. A card is a GPU.", "programs": ["dft", "dft", "PET-MAD-S 1.6.0", "dft-python", "simple-dftd3 1.7"], "r²SCAN+rVV10": {"core_hours": 2182.97}, "rev-vdW-DF2": {"core_hours": 308.15}, "optB88-vdW": {"core_hours": 309.01}, "HSE06-D3(BJ)": {"core_hours": 36.19}, "ωB97M-V": {"core_hours": 191.97, "card_hours": 0.01}, "searches, and other runs": {"core_hours": 1044.2, "card_hours": 0.31}}}